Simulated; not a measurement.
{"formula": "KNa4Cu3F12", "space_group": "Im-3", "property": "electric field gradients and quadrupole couplings", "method": {"name": "r²SCAN", "program": "dft", "known_error": "In our tests on 74 crystals, none a known magnet or with a U, 83 quadrupole couplings lay typically 10% from the measured ones, but small ones can be far off, and in four salts with nearly degenerate d orbitals Fe's Mössbauer splittings were mostly 1.6 to 3 times too large."}, "notes": ["The gradients are for atoms at rest. Vzz is the tensor's principal value of largest size. A coupling is the size of eQVzz/h, for the isotope's tabulated quadrupole moment Q (Stone, IAEA, INDC(NDS)-0833, 2021).", "The gradients are those of the magnetic state, whose order, uneven filling of the orbitals or slight distortion can give a site a gradient or an asymmetry that the structure's symmetry forbids. Where it makes a site's atoms differ, the largest is given. An NQR line leaves out the hyperfine field of that order, which would split it.", "The remaining notes are on the crystal's structure and ground state.", "Without a U, r²SCAN can turn an insulating oxide or halide with moments into a metal.", "r²SCAN can give a metal moments that are too large, or that the real one lacks, and can choose the wrong order."], "caution": "Some of these results are doubtful; see the notes after them.", "structure": {"cell": {"a": 8.027}, "sites": [["K", "2a", 0, 0, 0], ["Na", "8c", 0.25, 0.25, 0.25], ["Cu", "6b", 0, 0.5, 0.5], ["F", "24g", 0, 0.1582, 0.3343]], "relaxed_in": "r²SCAN", "starting_structure": "a calculated one from the Alexandria database"}, "values": {"sites": {"K": {"Vzz_1e21_V_per_m2": 0.0}, "Na": {"Vzz_1e21_V_per_m2": 0.7, "asymmetry": 0.0, "isotope": "23Na", "quadrupole_coupling_size_MHz": 1.77, "highest_NQR_line_MHz": 0.884}, "Cu": {"Vzz_1e21_V_per_m2": -15.2, "asymmetry": 0.07, "Vzz_axis": "along ⟨100⟩", "isotope": "63Cu", "quadrupole_coupling_size_MHz": 81.1, "highest_NQR_line_MHz": 40.6}, "F": {"Vzz_1e21_V_per_m2": 12.6, "asymmetry": 0.15}}}, "ground_state": {"method": "r²SCAN", "program": "dft", "energy_above_hull_meV_per_atom": 52, "magnetic_order": "ferromagnetic", "kind_of_order_is_decided_in_this_method": false}, "notes_on_the_results": {"notes": ["Among the atoms of Cu, Vzz lies along 3 different directions.", "By Löwdin's projections, Cu's d orbitals hold 9.11 electrons, and dxy + dx²−y² − (dxz + dyz)/2 − dz² is −0.76, with z along the axis of Vzz. These counts move charge from anions to cations, so they compare only between sites with like neighbours, and to about 0.03 electron. A positive imbalance makes Vzz more positive, but uneven p orbitals, which aren't counted, often outweigh it.", "At Na and F, a coarser mesh of k-points may change the gradient by up to a quarter, or by 0.04 × 10²¹ V/m² where it is small.", "The remaining notes are on the crystal's structure and ground state.", "The magnetic order is undecided, since the lowest states are too close to rank with confidence.", "The ground state's Fermi level lies less than 0.1 eV above a gap of about 0.8 eV, with 2 electrons between them for every 20 atoms, and less than 0.1 eV below a gap of about 1.7 eV, with 1 hole between them for every 20 atoms. A functional without exact exchange, or a high symmetry, can spread out a carrier that the real crystal traps."]}, "run_times": {"this_property": ["r²SCAN single point with electric field gradients, 2 runs (20 atoms, spin-polarised): 15 s (7×7×7 k-mesh) and 45 s (9×9×9 k-mesh) on 16 vCPUs (Intel Xeon).", "r²SCAN single point (20 atoms, 432 k-points, spin-polarised): 16 s on 16 vCPUs (AMD EPYC).", "Together these used 20 vCPU-minutes."]}}